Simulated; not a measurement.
{"formula": "NbNi4Au", "space_group": "F-43m", "property": "Bader charges", "method": {"name": "r²SCAN, with Bader's analysis of the density", "program": "our DFT code", "known_error": "In our tests on over 100 crystals, our DFT code's and VASP's mean charges of an element differed by 0.01 e in the median, and by about 0.3 e at most, in perchlorates, where our DFT code's match a calculation with all the electrons."}, "notes": ["A Bader charge is not an oxidation state: in a salt it's usually smaller, and in an alloy it also counts how the atoms share the space.", "Our own script averages the atoms' charges, and gives any maximum of the density on a bond between two like atoms of a non-metal or metalloid to those atoms.", "Electrons between the atoms, as in an electride, count as an atom's unless the density has a maximum there.", "The values leave out spin–orbit coupling."], "structure": {"cell": {"a": 6.682}, "sites": [["Nb", "4a", 0, 0, 0], ["Ni", "16e", 0.6251, 0.6251, 0.6251], ["Au", "4c", 0.25, 0.25, 0.25]], "relaxed_in": "r²SCAN", "starting_structure": "a calculated one from the Alexandria database"}, "values": {"mean_charges_e": {"Nb": 1.46, "Ni": -0.2, "Au": -0.66}, "mean_basin_volumes_Å3": {"Nb": 12.8, "Ni": 11.0, "Au": 17.9}}, "ground_state": {"method": "r²SCAN", "program": "our DFT code", "energy_above_hull_meV_per_atom": 0, "magnetic_order": "none"}, "run_times": {"this_property": ["Our DFT code, r²SCAN single point with Bader charges (6 atoms, 11×11×11 k-mesh): 20 s on 4 vCPUs (AMD EPYC)."]}}